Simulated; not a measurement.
{"formula": "SrPd2F8", "space_group": "C2/m", "property": "electronic permittivity and Born charges", "method": {"name": "HSE06 perturbation theory, with the ions held, on the structure from r²SCAN, in its magnetic order and averaged over that order's domains", "program": "dft", "known_error": "In our tests of HSE06 on 15 magnetic insulators, beside four in which it gave no value or didn't finish, the electronic permittivity was typically 6% from the measured one, and no crystal's mean error was much over 10%, except in two compounds of Eu, whose values were 20 and 51% too high, but no tested crystal had a moment on a 4d or 5d metal."}, "notes": ["The indices and the reflectance, at normal incidence, hold well below the gap and above the vibrations, and the polarisability is by Clausius and Mossotti's relation. A single permittivity is a mean over directions, and the single index and the reflectance follow from the mean electronic permittivity. The principal indices are listed lowest first, and the birefringence is their spread.", "Tensors have x along a and y in the plane of a and b, and a Born tensor is that of the atom at its site's listed position, with a row for each direction of the field. An element's sites are numbered in the structure's order.", "The structure's stability wasn't tested in HSE06.", "The remaining notes are on the crystal's structure and ground state.", "r²SCAN can choose the wrong magnetic order, or give one to a crystal that really has none."], "caution": "Some of these results are doubtful; see the notes after them.", "values": {"electronic_permittivity": 2.92, "refractive_index": 1.71, "principal_refractive_indices": [1.61, 1.641, 1.867], "birefringence": 0.257, "reflectance_below_the_gap": 0.069, "electronic_polarisability_Å3_per_formula_unit": 15.5, "electronic_permittivity_tensor": [[2.63, 0, -0.17], [0, 2.69, 0], [-0.17, 0, 3.45]], "born_charges_e": [{"site": "Sr", "mean": 2.86, "tensor": [[2.95, 0, -0.26], [0, 3.44, 0], [0, 0, 2.2]]}, {"site": "Pd", "mean": 2.86, "tensor": [[2.83, 0, -0.1], [0, 2.87, 0], [-0.18, 0, 2.87]]}, {"site": "F1", "mean": -1.06, "tensor": [[-2.04, 0, 0.17], [0, -0.5, 0], [0.05, 0, -0.63]]}, {"site": "F2", "mean": -1.22, "tensor": [[-1.26, 0, 0.17], [0, -0.22, 0], [0.23, 0, -2.18]]}, {"site": "F3", "mean": -1.0, "tensor": [[-0.5, -0.06, -0.06], [-0.15, -1.93, -0.25], [-0.05, -0.12, -0.58]]}]}, "structure": {"cell": {"a": 9.781, "b": 7.66, "c": 4.47, "beta": 97.59}, "sites": [["Sr", "2a", 0, 0, 0], ["Pd", "4i", 0.3818, 0, 0.7285], ["F", "4i", 0.1836, 0, 0.696], ["F", "4i", 0.4097, 0, 0.2351], ["F", "8j", 0.1159, 0.2487, 0.2634]], "relaxed_in": "r²SCAN", "starting_structure": "a calculated one from the Alexandria database"}, "ground_state": {"method": "r²SCAN", "program": "dft", "energy_above_hull_meV_per_atom": 89, "magnetic_order": "antiferromagnetic"}, "notes_on_the_results": {"notes": ["Where the gap without exact exchange is narrow or closed, as it is here, HSE06's electronic permittivity can be far off.", "The remaining notes are on the crystal's structure and ground state.", "Without a U, the gap in r²SCAN of a compound with moments on an open d shell can be several times too narrow."]}, "run_times": {"this_property": ["HSE06 single point (22 atoms, 36 k-points, spin-polarised): 2.4 min on 16 vCPUs (Intel Xeon).", "HSE06 DFPT permittivity and Born charges with their ground state (22 atoms, 36 k-points, further k-points of its own for the field's response, spin-polarised): 15 min on 32 vCPUs (Intel Xeon).", "Together these used 8.7 vCPU-hours."]}}